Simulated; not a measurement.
{"formula": "YScO3", "space_group": "Ibca", "property": "point defect", "of": {"defect": "interstitial Y"}, "method": {"name": "HSE06 supercell at one k-point, with the atoms relaxed from where r²SCAN left them after a search in PBEsol, and corrected for its size, with r²SCAN's changes of energy in a larger supercell of 160 atoms", "program": "VASP 6.6.1, with our DFT code for the band gap and the permittivities, and pydefect 0.10.1 for the correction", "known_error": "This sort of defect wasn't checked systematically, but donors' levels deeper than 0.1 eV were 0.3 eV from measured ones on average, and anion vacancies' 0.5 eV; those tests had no larger supercell and no relaxation in the hybrid."}, "notes": ["Charges from +3 to −3 were calculated, in a supercell of 80 atoms whose images lie 10.2 Å apart. There, at one mean-value k-point, away from Γ, VASP relaxed 33 defect structures with PBEsol, and then, with r²SCAN, the best at each charge that the defect held. A relaxation stops, often at its first step in the second functional, once it is predicted to gain under 4 meV more in the first or 8 meV in the second, and that gain is counted. One that runs out of steps may have up to 50 meV left. The size correction (after Kumagai and Oba) uses a static permittivity of 14.6 to 17.7 by axis.", "Each charge's spin was chosen at a k-point that splits degenerate levels, and in PBEsol unless another came close there, so a higher one may be the true one. Only its likeliest places were calculated, so a lower one may have been missed. Only the nearest neighbours are listed, so longer bonds may be left out.", "The remaining notes are on the crystal's structure and ground state.", "The gap in r²SCAN is typically 20 to 30% too narrow, by our tests."], "caution": "Some of these results are doubtful; see the notes after them.", "values": {"host_band_gap_eV": 5.64, "stable_charges": [3, 2, 1, 0, -1, -2, -3], "transition_levels": [{"charges": "+3/+2", "above_valence_band_eV": 3.46, "below_conduction_band_eV": 2.17}, {"charges": "+2/+1", "above_valence_band_eV": 4.56, "below_conduction_band_eV": 1.08}, {"charges": "+1/0", "above_valence_band_eV": 4.92, "below_conduction_band_eV": 0.71}, {"charges": "0/-1", "above_valence_band_eV": 5.19, "below_conduction_band_eV": 0.45}, {"charges": "-1/-2", "above_valence_band_eV": 5.27, "below_conduction_band_eV": 0.37}, {"charges": "-2/-3", "above_valence_band_eV": 5.48, "below_conduction_band_eV": 0.16}], "capture_of_a_carrier": {"charge_before": 2, "captures": "hole", "zero_phonon_line_eV": 3.46, "relaxation_energy_eV": 0.87, "mean_phonon_energy_meV": 60, "huang_rhys_factor": null, "classical_barrier_to_nonradiative_capture_eV": 1.92, "emission_peak_if_radiative_eV": 2.59, "emission_width_at_300_K_eV": 0.59}}, "structure": {"cell": {"a": 10.187, "b": 10.213, "c": 10.293}, "sites": [["Y", "8d", 0.25, 0.0322, 0], ["Y", "8e", 0, 0.25, 0.0361], ["Sc", "8b", 0.25, 0.25, 0.25], ["Sc", "8c", 0.4626, 0, 0.25], ["O", "16f", 0.1098, 0.1505, 0.8744], ["O", "16f", 0.1163, 0.1082, 0.1616], ["O", "16f", 0.1577, 0.1224, 0.6182]], "relaxed_in": "r²SCAN", "starting_structure": "an ordered model of a disordered alloy, made by putting other elements into a structure from the Materials Project or the Crystallography Open Database and relaxing it with the learned potential PET-OMat"}, "ground_state": {"method": "r²SCAN", "program": "our DFT code", "energy_above_hull_meV_per_atom": 38, "magnetic_order": "none"}, "notes_on_the_results": {"notes": ["VASP then relaxed the perfect cell and seven of the defect's structures in HSE06, on the same lattice. The perfect cell's atoms moved by up to 0.01 Å, which gained 0.01 eV, and the defect's structures were given the same moves beforehand. The valence-band top is the perfect cell's highest level, moved by r²SCAN's step from its k-point to the true top. The gap of 5.64 eV is HSE06's by our DFT code on r²SCAN's structure, plus the 0.02 eV by which relaxing widened it at the cell's k-point.", "With r²SCAN, VASP also relaxed the states that are stable or nearly so in a larger supercell, of 160 atoms whose images lie 14.4 Å apart, and corrected them likewise. That changed their energies by 0.00 eV at +3, +0.04 eV at +2, +0.07 eV at +1, +0.05 eV at 0, +0.09 eV at −1, +0.12 eV at −2 and +0.16 eV at −3. HSE06 wasn't run in that cell, and its energies at those charges are given the same changes.", "As the Fermi level rises through the gap, the defect's charge goes from +3 to +2, then +1, then 0, then −1, then −2, then −3. (+3/+2) lies 3.46 eV above the valence-band top and 2.17 eV below the conduction-band bottom. (+2/+1) lies 4.56 eV above the valence-band top and 1.08 eV below the conduction-band bottom. (+1/0) lies 4.92 eV above the valence-band top and 0.71 eV below the conduction-band bottom. (0/−1) lies 5.19 eV above the valence-band top and 0.45 eV below the conduction-band bottom. (−1/−2) lies 5.27 eV above the valence-band top and 0.37 eV below the conduction-band bottom. (−2/−3) lies 5.48 eV above the valence-band top and 0.16 eV below the conduction-band bottom.", "Counting from the valence-band top, the study from r²SCAN's energies, in HSE06's gap of 5.62 eV on r²SCAN's structure, has (+3/+2) at 3.40 eV; (+2/+1) at 4.43 eV; (+1/0) at 4.79 eV; (0/−1) at 5.06 eV; (−1/−2) at 5.19 eV; (−2/−3) at 5.38 eV.", "At a charge of +3, it has 6 O at 2.13 to 2.45 Å. At a charge of +2, with one unpaired electron and 62% of the atoms' spin on one Sc, it has 6 O at 2.15 to 2.62 Å, and one Sc atom has moved 1.0 Å away from it. At a charge of +1, it has 6 O at 2.16 to 2.60 Å, and one Sc atom has moved 1.0 Å away from it. At a charge of 0, with one unpaired electron and 69% of the atoms' spin on three Y and two Sc, it has 6 O at 2.16 to 2.54 Å, and one Sc atom has moved 0.9 Å away from it. At a charge of −1, with two unpaired electrons and 49% of the atoms' spin on two Sc and one Y, it has 6 O at 2.10 to 2.49 Å, and one Sc atom has moved 0.8 Å away from it.", "The defect's own relaxation in HSE06 gained 0.03 eV at +3, 0.03 eV at +2, 0.03 eV at +1, 0.02 eV at 0, 0.03 eV at −1, 0.03 eV at −2 and 0.04 eV at −3.", "At a charge of +2 the defect can capture a hole from the valence-band top, which frees 3.46 eV. The atoms then move, by 4.5 amu^½ Å in mass-weighted distance, and give 0.87 eV to phonons, so the emission peaks at 2.59 eV. Of that relaxation, 0.21 eV is the correction for the cell's size, mostly for the ions' polarisation beyond it. The motion and its forces are only those within the cell. By the forces that set off that motion, the phonons' mean energy is 60 meV, and so the Huang–Rhys factor is 15. That makes the band 0.54 eV wide at half its height in the cold, and 0.59 eV at 300 K. The two states' parabolas cross 1.9 eV up, which is the classical barrier to capture without light. Any error in HSE06's gap passes into these energies. Stiff modes rule the phonons' mean energy, and far softer ones the atoms' motion, so that Huang–Rhys factor can't be trusted. In our one test, HSE06 put the emission of C in GaN 0.6 eV too low.", "That near the conduction-band bottom, and at so high a charge, (−2/−3) may not lie in the gap at all, given the error of the correction for the cell's size.", "The charges −1 and −2 are stable by 0.11 eV at most, which is within this method's error, so they may not all be stable. In the study in r²SCAN, the last electron at a charge of −1, −2 and −3 is bound hardly more deeply, if at all, than one that traps itself in the perfect crystal, which gains 0.47 eV with its self-interaction avoided. So it may belong or pass to the host, and those charges may not be stable. HSE06 often makes so wide a gap too narrow, by a few tenths of an eV or, in the widest, by over 2 eV, so levels may lie further from one edge or both than is given, and one just inside the true gap may be missed.", "The remaining notes are on the crystal's structure and ground state.", "Another structure of this formula, one from the Materials Project in space group Pnma, lies 23 meV per atom below the crystal."]}, "run_times": {"this_property": ["Our DFT code, r²SCAN single point (40 atoms, 3×3×3 k-mesh): 17 s on 4 vCPUs (AMD EPYC).", "Our DFT code, HSE06 single point with band energies (40 atoms, 16 k-points, bands at 5 k-points): 5.4 min on 16 vCPUs (Intel Xeon).", "Our DFT code, r²SCAN single point with band energies (40 atoms, 32 k-points, bands at 4 k-points): 28 s on 4 vCPUs (Intel Xeon 6975P-C).", "Our DFT code, r²SCAN DFPT Γ-point phonons, permittivity and Born charges with their ground state (40 atoms, 3×3×3 k-mesh, further k-points of its own for the field's response): 7 s on one H100 GPU.", "pydefect, finite-size charge corrections, 52 runs: 1 to 4 s each on 4 vCPUs (AMD EPYC), summing to 2.3 min.", "Its runs, timed or not, include those on the perfect crystal, and the semilocal search for the defect's structures."]}}